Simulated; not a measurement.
{"formula": "WMo2Se6", "space_group": "P3m1", "property": "effective masses", "method": {"name": "r²SCAN+rVV10 without spin–orbit coupling or phonons, as the bare bands' conductivity masses, averaged over each edge's carriers at 300 K", "program": "The DFT code and BoltzTraP2 26.3.1", "known_error": "In our tests against HSE06 with spin–orbit coupling, r²SCAN's mean masses were 8% off for the electrons of 12 semiconductors and 13% off for the holes of nine, which were mostly too light."}, "notes": ["A carrier's mass is the harmonic mean over directions.", "The distance to the next band is the least at one k-point, among the states within 0.1 eV of the edge.", "Spin–orbit coupling on its heavy atoms can change the masses markedly.", "Coordinates of k are in the reciprocal axes of the conventional cell."], "caution": "Some of these results are doubtful; see the notes after them.", "values": {"electron_mass_mₑ": 0.74, "electron_masses_by_direction_mₑ": {"in the ab plane": 0.66, "along c": 0.95}, "electron_density_of_states_mass_mₑ": 2.3, "effective_density_of_conduction_states_at_300_K_per_cm3": 8.6e+19, "conduction_bottom_at": "near k = (0.18, 0.18, 0)", "distance_to_the_next_conduction_band_eV": 0.0, "hole_mass_mₑ": 1.2, "hole_masses_by_direction_mₑ": {"in the ab plane": 0.93, "along c": 2.3}, "hole_density_of_states_mass_mₑ": 1.1, "effective_density_of_valence_states_at_300_K_per_cm3": 2.7e+19, "valence_top_at": "A", "distance_to_the_next_valence_band_eV": 0.1}, "structure": {"cell": {"a": 3.303, "c": 20.275}, "sites": [["W", "1a", 0, 0, 0], ["Mo", "1a", 0, 0, 0.3535], ["Mo", "1b", "1/3", "2/3", 0.6765], ["Se", "1a", 0, 0, 0.5947], ["Se", "1a", 0, 0, 0.7583], ["Se", "1b", "1/3", "2/3", 0.0821], ["Se", "1b", "1/3", "2/3", 0.2718], ["Se", "1b", "1/3", "2/3", 0.4353], ["Se", "1b", "1/3", "2/3", 0.9179]], "relaxed_in": "r²SCAN+rVV10", "starting_structure": "a calculated one from the Alexandria database"}, "ground_state": {"method": "r²SCAN+rVV10", "program": "dft", "energy_above_hull_meV_per_atom": 9, "magnetic_order": "none"}, "notes_on_the_results": {"notes": ["With spin–orbit coupling the valence top is at H, so the holes' masses may differ from these.", "The remaining notes are on the crystal's structure and ground state.", "At its size, the gap in r²SCAN+rVV10 is typically 20 to 40% too narrow, by our tests, and can be under half the real one."]}, "run_times": {"this_property": ["r²SCAN+rVV10 single point with band energies (9 atoms, 98 k-points, bands at 40 k-points): 17 s on 4 vCPUs (AMD EPYC).", "r²SCAN+rVV10 single point with band energies, 4 runs (9 atoms, 98 k-points): from 17 s (bands at 181 k-points) to 25 s (bands at 320 k-points) on 16 vCPUs (AMD EPYC), summing to 82 s.", "BoltzTraP2, band interpolation and Boltzmann transport (9 atoms, 6 bands, 423 irreducible k-points): 5 s on 4 vCPUs (Intel Xeon).", "Together these used 23 vCPU-minutes."]}}